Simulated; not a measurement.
{"formula": "C12H13N3O", "space_group": "P-1", "property": "refractive index and optical absorption", "method": {"name": "r²SCAN+rVV10 by independent particles, moved to HSE06's gap, without excitons, local fields, phonons or spin–orbit coupling", "program": "dft", "known_error": "In our tests on three crystals of molecules or rare-gas atoms the refractive index was 6 to 9% too high, partly because their relaxed cells are denser than the measured ones."}, "notes": ["Local fields, which are strong in a molecule or a molecular ion, would lower the index most along its bonds, and can halve the birefringence, though they hardly changed a carbonate's.", "The onsets rest on HSE06's gap, which is too narrow in such crystals, and leave out excitons, which lower a real edge and so take back much of that error, or reverse it. In our two tests, that gap lay 0.3 and 0.4 eV above the measured edge of absorption.", "Coordinates of k are in the reciprocal axes of the conventional cell.", "The remaining notes are on the crystal's structure and ground state.", "In a crystal of molecules, the gap in r²SCAN+rVV10 was typically 35 to 45% narrower than by G₀W₀ in our tests."], "caution": "Some of these results are doubtful; see the notes after them.", "structure": {"cell": {"a": 6.671, "b": 9.287, "c": 9.562, "alpha": 113.83, "beta": 105.97, "gamma": 90.15}, "sites": [["C", "2i", 0.054, 0.3275, 0.0806], ["C", "2i", 0.058, 0.0287, 0.3194], ["C", "2i", 0.0442, 0.7179, 0.535], ["C", "2i", 0.0617, 0.7686, 0.0938], ["C", "2i", 0.0812, 0.857, 0.6744], ["C", "2i", 0.1315, 0.302, 0.5938], ["C", "2i", 0.199, 0.0436, 0.9133], ["C", "2i", 0.2308, 0.0457, 0.4466], ["C", "2i", 0.2668, 0.1865, 0.5854], ["C", "2i", 0.2865, 0.3066, 0.1286], ["C", "2i", 0.3787, 0.3808, 0.3097], ["C", "2i", 0.4086, 0.3812, 0.0558], ["H", "2i", 0.0381, 0.4523, 0.1091], ["H", "2i", 0.0279, 0.7097, 0.8521], ["H", "2i", 0.1645, 0.4108, 0.7028], ["H", "2i", 0.1462, 0.6262, 0.5268], ["H", "2i", 0.2943, 0.3296, 0.3651], ["H", "2i", 0.3313, 0.9535, 0.4384], ["H", "2i", 0.343, 0.331, 0.9254], ["H", "2i", 0.3724, 0.5086, 0.3561], ["H", "2i", 0.4036, 0.2058, 0.6867], ["H", "2i", 0.4019, 0.5086, 0.103], ["H", "2i", 0.4509, 0.1093, 0.1092], ["H", "2i", 0.4277, 0.6413, 0.9162], ["H", "2i", 0.4568, 0.638, 0.6573], ["O", "2i", 0.2167, 0.7334, 0.1691], ["N", "2i", 0.0199, 0.0923, 0.8359], ["N", "2i", 0.2411, 0.9059, 0.8201], ["N", "2i", 0.3021, 0.1345, 0.0681]], "relaxed_in": "r²SCAN+rVV10", "starting_structure": "a measured one from the Crystallography Open Database"}, "values": {"refractive_index_at_long_wavelengths": 1.76, "electronic_permittivity": 3.08, "refractive_index_at_589_nm": 1.8, "refractive_index_at_589_nm_by_polarisation": {"at 43° from c": 1.52, "at 45° from a": 1.87, "at 49° from c": 1.99}, "birefringence_at_long_wavelengths": 0.402, "birefringence_at_589_nm": 0.464, "abbe_number": 21, "onset_of_direct_absorption_at_1_per_μm_eV": 3.97, "onset_above_band_gap_eV": 0.04, "onset_of_direct_absorption_at_10_per_μm_eV": 4.18, "direct_absorption_at_589_nm_per_μm": 0, "efficiency_of_an_ideal_solar_cell_0.5_μm_thick_by_direct_absorption_percent": 0.0}, "ground_state": {"method": "r²SCAN+rVV10", "program": "dft", "energy_above_hull_meV_per_atom": 144, "magnetic_order": "none"}, "notes_on_the_results": {"notes": ["Every transition is moved up by 0.80 eV, which makes the least direct gap 3.97 eV, as in HSE06. The band gap in HSE06 is 3.93 eV, and without phonons nothing is absorbed between the two.", "The transition across r²SCAN+rVV10's least direct gap, at a point near k = (0.43, −0.4, 0.32), is weak: its Kane energy 2|p|²/m is 0.04 eV, as a mean over polarisations. The first transition at that point whose mean Kane energy is 1 eV or more lies 0.95 eV higher.", "Some polarisation reaches 1 per μm at 3.97 eV, but from 4.54 to 4.76 eV none does, and only at 4.86 eV do they all. The first polarisation lies at 42° from c and the last at 41° from c, 75° apart. In between, the strongest absorption falls back to 0.00 per μm, at 4.65 eV.", "Up to 11 eV, the mean ε₂, smoothed by 0.1 eV, has 6 peaks, of which the lowest in energy and the most prominent are 0.83 at 4.2 eV, 6.9 at 5.0 eV, 3.7 at 5.8 eV and 3.6 at 6.7 eV.", "A weaker band lies below the main absorption, and the onset at 1 per μm may be either's.", "The remaining notes are on the crystal's structure and ground state.", "Its volume ends 7% smaller than in the measured structure from which it began. The calculation leaves out thermal and zero-point expansion."]}, "run_times": {"this_property": ["HSE06 single point with band energies (58 atoms, 12 k-points, bands at 9 k-points): 25 s on 16 vCPUs (AMD EPYC).", "r²SCAN+rVV10 single point with independent-particle optics (58 atoms, 36 k-points, 18-point k-mesh for the optics, 214 bands, k·p interpolation between the k-points): 30 s on 16 vCPUs (AMD EPYC).", "r²SCAN+rVV10 single point with independent-particle optics (58 atoms, 36 k-points, 1 k-point for the optics, 79 empty bands): 29 s on 16 vCPUs (AMD EPYC).", "Together these used 22 vCPU-minutes."]}}